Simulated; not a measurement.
{"formula": "C7H9AgF4O4S2", "space_group": "P-1", "property": "band gap under pressure", "method": {"name": "r²SCAN+rVV10, from cells of slightly less and more volume with the shape and atoms relaxed, at 0 K", "program": "dft", "known_error": "In our tests of r²SCAN on nine mostly stiff crystals without moments, the gap's dE/d ln V was on average 1.0 eV from the measured one and its dE/dP 7 meV per GPa, though a soft crystal's error per GPa can be many times that."}, "notes": ["Its molecules, chains or layers are only weakly bound to one another, so the modulus, and any slope per GPa, is rough.", "The remaining notes are on the crystal's structure and ground state.", "r²SCAN+rVV10 puts Cu's and Ag's filled d levels too high, so such a compound's gap is typically 0.6 to 1.1 eV too narrow, and can close."], "values": {"gap_slope_with_pressure_meV_per_GPa": -138, "gap_slope_with_log_volume_eV": 2.31, "least_direct_gap_slope_with_log_volume_eV": 2.05, "hydrostatic_bulk_modulus_GPa": 16.8}, "structure": {"cell": {"a": 6.565, "b": 8.11, "c": 10.845, "alpha": 88.03, "beta": 83.77, "gamma": 84.88}, "sites": [["Ag", "2i", 0.1863, 0.4655, 0.0636], ["H", "2i", 0.0152, 0.1515, 0.3966], ["H", "2i", 0.0438, 0.3682, 0.3722], ["H", "2i", 0.0716, 0.6933, 0.3255], ["H", "2i", 0.0935, 0.8772, 0.0471], ["H", "2i", 0.2594, 0.2205, 0.3408], ["H", "2i", 0.2659, 0.6048, 0.7482], ["H", "2i", 0.3036, 0.8196, 0.745], ["H", "2i", 0.302, 0.981, 0.9671], ["H", "2i", 0.3376, 0.865, 0.1064], ["C", "2i", 0.0939, 0.2442, 0.3394], ["C", "2i", 0.2231, 0.2593, 0.7887], ["C", "2i", 0.2324, 0.7197, 0.7983], ["C", "2i", 0.259, 0.8726, 0.0228], ["C", "2i", 0.3439, 0.1738, 0.6731], ["C", "2i", 0.358, 0.6445, 0.3486], ["C", "2i", 0.4667, 0.2935, 0.5864], ["O", "2i", 0.0561, 0.3407, 0.7689], ["O", "2i", 0.1811, 0.7221, 0.3831], ["O", "2i", 0.303, 0.2424, 0.8862], ["O", "2i", 0.3991, 0.539, 0.2707], ["S", "2i", 0.0431, 0.2275, 0.1802], ["S", "2i", 0.3502, 0.6866, 0.9402], ["F", "2i", 0.2132, 0.104, 0.6056], ["F", "2i", 0.3338, 0.4236, 0.5565], ["F", "2i", 0.4615, 0.7849, 0.5195], ["F", "2i", 0.482, 0.0504, 0.7083]], "relaxed_in": "r²SCAN+rVV10", "starting_structure": "a measured one from the Crystallography Open Database"}, "ground_state": {"method": "r²SCAN+rVV10", "program": "dft", "energy_above_hull_meV_per_atom": 245, "band_gap_eV": 3.22, "magnetic_order": "none"}, "notes_on_the_results": {"notes": ["With 2% less and more volume (steps of 0.02 in ln V), and the shape and atoms relaxed, the pressure changes by +0.37 and −0.31 GPa, which is a bulk modulus of 16.8 GPa. Each 1% of volume changes a by 0.40%, b by 0.44% and c by 0.16%, and the angles too.", "The r²SCAN+rVV10 gap changes by −50 meV when squeezed and by +42 meV when stretched, so dE/d ln V is 2.31 eV and dE/dP is −137.7 meV per GPa.", "The least direct gap changes by −45 meV when squeezed and by +37 meV when stretched, so its dE/d ln V is 2.05 eV and its dE/dP is −122.1 meV per GPa.", "The remaining notes are on the crystal's structure and ground state.", "Its volume ends 5% smaller than in the measured structure from which it began. The calculation leaves out thermal and zero-point expansion."]}, "run_times": {"this_property": ["r²SCAN+rVV10 relaxation in a fixed cell, 11 runs (54 atoms, 72 k-points): from 56 s (1 step) to 6.2 min (11 steps) on 16 vCPUs (Intel Xeon), summing to 31 min.", "r²SCAN+rVV10 single point with band energies, 3 runs (54 atoms, 18 k-points, bands at 39 k-points): 25 to 37 s each on 16 vCPUs (Intel Xeon), summing to 92 s.", "Together these used 8.6 vCPU-hours."]}}